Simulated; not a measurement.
{"formula": "Ba6Bi2AsP", "space_group": "P2_1/c", "property": "refractive index and optical absorption", "method": {"name": "r²SCAN+rVV10 by independent particles, moved to HSE06's gap, without excitons, local fields, phonons or spin–orbit coupling", "program": "dft", "known_error": "In our tests on 54 crystals with direct gaps over 1.2 eV, it missed the refractive index measured below the gap by 3% on average, while Abbe numbers were about a quarter too high, and absorption near the edge was often only half the measured."}, "notes": ["If p, d or f levels of Bi form a band edge, spin–orbit coupling mixes them, which can brighten a weak or forbidden transition, though not one that parity forbids, and can shrink the spread between polarisations.", "The onsets share the error of HSE06's gap. In our tests on 56 compounds of Tl, Pb or Bi, HSE06 without spin–orbit coupling missed the measured gap by 0.5 eV on average, and was usually too wide."], "caution": "Some of these results are doubtful; see the notes after them.", "values": {"refractive_index_at_long_wavelengths": 2.87, "electronic_permittivity": 8.21, "refractive_index_at_589_nm": 3.98, "refractive_index_at_589_nm_by_polarisation": {"at 4° from a": 3.8, "nearly perpendicular to the ab plane": 4.0, "along b": 4.15}, "birefringence_at_long_wavelengths": 0.103, "birefringence_at_589_nm": 0.353, "abbe_number": null, "onset_of_direct_absorption_at_1_per_μm_eV": 1.37, "onset_above_band_gap_eV": 0.18, "onset_of_direct_absorption_at_10_per_μm_eV": 2.03, "direct_absorption_at_589_nm_per_μm": 14, "efficiency_of_an_ideal_solar_cell_0.5_μm_thick_by_direct_absorption_percent": 27.3}, "structure": {"cell": {"a": 8.282, "b": 8.9, "c": 14.516, "beta": 124.81}, "sites": [["Ba", "4e", 0.1312, 0.1903, 0.4405], ["Ba", "4e", 0.2542, 0.6947, 0.4398], ["Ba", "4e", 0.3713, 0.052, 0.2525], ["Bi", "4e", 0.2246, 0.0753, 0.75], ["As", "2a", 0, 0, 0], ["P", "2d", 0.5, 0, 0.5]], "relaxed_in": "r²SCAN+rVV10", "starting_structure": "a calculated one from the Alexandria database"}, "ground_state": {"method": "r²SCAN+rVV10", "program": "dft", "energy_above_hull_meV_per_atom": 13, "magnetic_order": "none"}, "notes_on_the_results": {"notes": ["Every transition is moved up by 0.24 eV, which makes the least direct gap 1.19 eV, as in HSE06. That is also its band gap.", "The transition across r²SCAN+rVV10's least direct gap, at Γ, is weak: its Kane energy 2|p|²/m is 0.61 eV, as a mean over polarisations. The first transition at that point whose mean Kane energy is 1 eV or more lies 0.63 eV higher.", "Some polarisation reaches 1 per μm at 1.28 eV, and at 1.43 eV all of them do, a spread of 0.15 eV. The first polarisation lies at 9° from a and the last at 58° from c, 76° apart.", "Up to 8 eV, the mean ε₂, smoothed, has a peak of 12 at 2.6 eV.", "Light of 589 nm lies above the direct gap, so the index there is the real part of a complex one, which we haven't tested and which can change fast with the wavelength. The mean index doesn't rise from 656 nm to 486, where it is 3.73 and 3.54, so it has no Abbe number.", "Sunlight (AM1.5G) offers 40.4 mA/cm² above the band gap of 1.19 eV, of which a film 500 nm thick on a mirror, with no reflection at its front, absorbs 33.3. With only the radiative loss of a perfect absorber with that gap, a film's efficiency would be 27.3%.", "Spin–orbit coupling, which is left out, narrows the least direct gap by 0.19 eV, and may move the onsets by as much.", "The remaining notes are on the crystal's structure and ground state.", "Spin–orbit coupling narrows the gap in r²SCAN+rVV10 little, if at all. In our tests on such compounds of Pb, Bi or Po, that gap was typically 20 to 30% narrower than HSE06's, which may itself be too wide."]}, "run_times": {"this_property": ["HSE06 single point with band energies (20 atoms, 12 k-points, bands at 6 k-points): 39 s on 32 vCPUs (AMD EPYC).", "r²SCAN+rVV10 single point with independent-particle optics, 2 runs (20 atoms, 36 k-points): 40 s (1 k-point for the optics, 97 empty bands) and 30 min (204 empty bands) on 16 vCPUs (AMD EPYC).", "Together these used 8.5 vCPU-hours."]}}